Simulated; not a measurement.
{"formula": "CaSb2", "space_group": "Cmcm", "property": "Bader charges", "method": {"name": "r²SCAN+rVV10, with Bader's analysis of the density", "program": "our DFT code", "known_error": "In our tests on over 100 crystals, our DFT code's and VASP's mean charges of an element differed by 0.01 e in the median, and by about 0.3 e at most, in perchlorates, where our DFT code's match a calculation with all the electrons."}, "notes": ["Sites are numbered by element in the order of the structure's list, and are given only where an element's atoms differ by 0.05 e or more.", "A Bader charge is not an oxidation state: in a salt it's usually smaller, and in an alloy it also counts how the atoms share the space.", "Our own script averages the atoms' charges, and gives any maximum of the density on a bond between two like atoms of a non-metal or metalloid to those atoms.", "Electrons between the atoms, as in an electride, count as an atom's unless the density has a maximum there.", "The values leave out spin–orbit coupling."], "structure": {"cell": {"a": 4.602, "b": 17.273, "c": 4.241}, "sites": [["Ca", "4c", 0, 0.1066, 0.25], ["Sb", "4c", 0, 0.4412, 0.25], ["Sb", "4c", 0, 0.7437, 0.25]], "relaxed_in": "r²SCAN+rVV10", "starting_structure": "a calculated one from the Alexandria database"}, "values": {"mean_charges_e": {"Ca": 1.38, "Sb": -0.69}, "charges_of_unlike_sites_e": {"Sb1": -0.79, "Sb2": -0.59}, "mean_basin_volumes_Å3": {"Ca": 14.6, "Sb": 34.8}}, "ground_state": {"method": "r²SCAN+rVV10", "program": "our DFT code", "energy_above_hull_meV_per_atom": 0, "magnetic_order": "none"}, "run_times": {"this_property": ["Our DFT code, r²SCAN+rVV10 single point with Bader charges (6 atoms, 512 k-points): 23 s on 4 vCPUs (AMD EPYC)."]}}